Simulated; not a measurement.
{"formula": "Ba3CaRu2O9", "space_group": "P-3m1", "property": "shifts of the vibrations at Γ with pressure", "method": {"name": "harmonic modes at Γ, from force constants by displacements in r²SCAN, in cells with 2% less and more volume, with the shape and atoms relaxed, in the same magnetic order", "program": "The DFT code, with our own scripts for the modes and their slopes", "known_error": "We haven't tested a magnet's slopes against measurement, but in 14 insulators without moments, half of 62 measured slopes, all under 10 cm⁻¹ per GPa, were met within 0.4."}, "notes": ["A Grüneisen parameter is −d ln ν/d ln V, and a slope is that times the frequency over the bulk modulus, both at zero pressure and 0 K.", "In our tests, two codes' Grüneisen parameters differed by up to 0.15 for lines above 170 cm⁻¹, and mostly by up to 0.4 for those from 90 to 150, and none under 90 was compared. For a line near 90 cm⁻¹ that pressure softens fast, they were −5.9 and −4.4.", "Polar modes are taken at their transverse frequencies.", "The remaining notes are on the crystal's structure and ground state.", "r²SCAN can choose the wrong magnetic order, or give one to a crystal that really has none."], "caution": "The crystal's structure or ground state is in some doubt; see the notes after the results.", "values": {"highest_mode_slope_cm-1_per_GPa": 6.1, "highest_mode_gruneisen_parameter": 1.03, "least_gruneisen_parameter_of_modes_from_50_cm-1": 0.53, "modes": [{"frequency_cm-1": 92, "symmetry": "A1g", "allowed_in": "Raman", "gruneisen_parameter": 2.7, "slope_cm-1_per_GPa": 1.9, "kinetic_energy_and_motion": "Ba 97%"}, {"frequency_cm-1": 98, "symmetry": "Eg", "allowed_in": "Raman", "gruneisen_parameter": 2.3, "slope_cm-1_per_GPa": 1.7, "kinetic_energy_and_motion": "Ba 94%"}, {"frequency_cm-1": 101, "symmetry": "A2u", "allowed_in": "infrared", "gruneisen_parameter": 2.4, "slope_cm-1_per_GPa": 1.9, "kinetic_energy_and_motion": "Ba 94%"}, {"frequency_cm-1": 103, "symmetry": "Eu", "allowed_in": "infrared", "gruneisen_parameter": 2.0, "slope_cm-1_per_GPa": 1.6, "kinetic_energy_and_motion": "Ba 97%"}, {"frequency_cm-1": 124, "symmetry": "A1u", "allowed_in": "neither Raman nor infrared", "gruneisen_parameter": 1.3, "slope_cm-1_per_GPa": 1.2, "kinetic_energy_and_motion": "O 100%"}, {"frequency_cm-1": 125, "symmetry": "A2u", "allowed_in": "infrared", "gruneisen_parameter": 2.5, "slope_cm-1_per_GPa": 2.4, "kinetic_energy_and_motion": "Ba 51%, Ru 29%, O 19%"}, {"frequency_cm-1": 126, "symmetry": "Eu", "allowed_in": "infrared", "gruneisen_parameter": 2.9, "slope_cm-1_per_GPa": 2.7, "kinetic_energy_and_motion": "Ba 48%, O 24%, Ru 24%"}, {"frequency_cm-1": 139, "symmetry": "Eu", "allowed_in": "infrared", "gruneisen_parameter": 1.1, "slope_cm-1_per_GPa": 1.2, "kinetic_energy_and_motion": "O 95%"}, {"frequency_cm-1": 158, "symmetry": "Eg", "allowed_in": "Raman", "gruneisen_parameter": 2.2, "slope_cm-1_per_GPa": 2.6, "kinetic_energy_and_motion": "O 67%, Ru 27%"}, {"frequency_cm-1": 181, "symmetry": "A2g", "allowed_in": "neither Raman nor infrared", "gruneisen_parameter": 0.67, "slope_cm-1_per_GPa": 0.9, "kinetic_energy_and_motion": "O 100%"}, {"frequency_cm-1": 237, "symmetry": "A1g", "allowed_in": "Raman", "gruneisen_parameter": 1.44, "slope_cm-1_per_GPa": 2.6, "kinetic_energy_and_motion": "Ru 76%, O 22%"}, {"frequency_cm-1": 272, "symmetry": "Eu", "allowed_in": "infrared", "gruneisen_parameter": 2.01, "slope_cm-1_per_GPa": 4.1, "kinetic_energy_and_motion": "Ca 81%, O 18%"}, {"frequency_cm-1": 278, "symmetry": "A2u", "allowed_in": "infrared", "gruneisen_parameter": 1.95, "slope_cm-1_per_GPa": 4.1, "kinetic_energy_and_motion": "Ca 82%, O 17%"}, {"frequency_cm-1": 285, "symmetry": "Eg", "allowed_in": "Raman", "gruneisen_parameter": 0.88, "slope_cm-1_per_GPa": 1.9, "kinetic_energy_and_motion": "O 54%, Ru 45%"}, {"frequency_cm-1": 286, "symmetry": "Eu", "allowed_in": "infrared", "gruneisen_parameter": 1.01, "slope_cm-1_per_GPa": 2.2, "kinetic_energy_and_motion": "O 99%"}, {"frequency_cm-1": 300, "symmetry": "A1u", "allowed_in": "neither Raman nor infrared", "gruneisen_parameter": 1.16, "slope_cm-1_per_GPa": 2.6, "kinetic_energy_and_motion": "O 100%"}, {"frequency_cm-1": 342, "symmetry": "Eu", "allowed_in": "infrared", "gruneisen_parameter": 2.19, "slope_cm-1_per_GPa": 5.7, "kinetic_energy_and_motion": "O 54%, Ru 38%"}, {"frequency_cm-1": 359, "symmetry": "Eg", "allowed_in": "Raman", "gruneisen_parameter": 0.53, "slope_cm-1_per_GPa": 1.4, "kinetic_energy_and_motion": "O 85%"}, {"frequency_cm-1": 364, "symmetry": "A2u", "allowed_in": "infrared", "gruneisen_parameter": 0.83, "slope_cm-1_per_GPa": 2.3, "kinetic_energy_and_motion": "O 69%, Ru 27%"}, {"frequency_cm-1": 371, "symmetry": "Eu", "allowed_in": "infrared", "gruneisen_parameter": 0.84, "slope_cm-1_per_GPa": 2.3, "kinetic_energy_and_motion": "O 97%"}, {"frequency_cm-1": 389, "symmetry": "A2u", "allowed_in": "infrared", "gruneisen_parameter": 0.76, "slope_cm-1_per_GPa": 2.2, "kinetic_energy_and_motion": "O 87%"}, {"frequency_cm-1": 410, "symmetry": "A1g", "allowed_in": "Raman", "gruneisen_parameter": 0.63, "slope_cm-1_per_GPa": 1.9, "kinetic_energy_and_motion": "O 84%, Ru 15%"}, {"frequency_cm-1": 488, "symmetry": "Eu", "allowed_in": "infrared", "gruneisen_parameter": 2.73, "slope_cm-1_per_GPa": 10.1, "kinetic_energy_and_motion": "O 100%; stretches Ru–O"}, {"frequency_cm-1": 556, "symmetry": "A2u", "allowed_in": "infrared", "gruneisen_parameter": 2.02, "slope_cm-1_per_GPa": 8.5, "kinetic_energy_and_motion": "O 90%; stretches Ru–O"}, {"frequency_cm-1": 609, "symmetry": "Eg", "allowed_in": "Raman", "gruneisen_parameter": 1.46, "slope_cm-1_per_GPa": 6.7, "kinetic_energy_and_motion": "O 91%; stretches Ru–O"}, {"frequency_cm-1": 619, "symmetry": "Eu", "allowed_in": "infrared", "gruneisen_parameter": 1.44, "slope_cm-1_per_GPa": 6.8, "kinetic_energy_and_motion": "O 94%; stretches Ru–O"}, {"frequency_cm-1": 725, "symmetry": "A2u", "allowed_in": "infrared", "gruneisen_parameter": 1.2, "slope_cm-1_per_GPa": 6.6, "kinetic_energy_and_motion": "O 98%; stretches Ru–O"}, {"frequency_cm-1": 777, "symmetry": "A1g", "allowed_in": "Raman", "gruneisen_parameter": 1.03, "slope_cm-1_per_GPa": 6.1, "kinetic_energy_and_motion": "O 94%; stretches Ru–O"}], "bulk_modulus_GPa": 132, "percent_change_of_axes_for_1_percent_of_volume": {"a": 0.31, "c": 0.38}}, "structure": {"cell": {"a": 5.814, "c": 7.162}, "sites": [["Ba", "1a", 0, 0, 0], ["Ba", "2d", "1/3", "2/3", 0.3287], ["Ca", "1b", 0, 0, 0.5], ["Ru", "2d", "1/3", "2/3", 0.838], ["O", "3e", 0.5, 0, 0], ["O", "6i", 0.1794, 0.8206, 0.687]], "relaxed_in": "r²SCAN", "starting_structure": "a calculated one from the Materials Project"}, "ground_state": {"method": "r²SCAN", "program": "dft", "energy_above_hull_meV_per_atom": 0, "magnetic_order": "antiferromagnetic"}, "notes_on_the_results": {"notes": ["A separate calculation of its harmonic spectrum, by frozen waves, found no imaginary mode at its own wavevectors.", "The remaining notes are on the crystal's structure and ground state.", "Without a U, the gap in r²SCAN of a compound with moments on an open d shell can be several times too narrow.", "The ground state leaves out spin–orbit coupling, which is strong on Ru, and can change or remove the moments, and with them the order and any gap."]}, "run_times": {"this_property": ["r²SCAN relaxation in a fixed cell, 5 runs (15 atoms, 243 k-points, spin-polarised): from 22 s (2 steps) to 32 s (5 steps) on 16 vCPUs (AMD EPYC), summing to 2.3 min.", "r²SCAN finite-difference Γ-point phonons with their ground state, 3 runs (15 atoms, 135 k-points, spin-polarised): 4.0 to 4.4 min each on 16 vCPUs (AMD EPYC), summing to 13 min.", "Together these used 4.0 vCPU-hours."]}}